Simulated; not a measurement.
{"formula": "Ba4Co3NbO12", "space_group": "P1", "property": "phonon spectrum", "method": {"name": "harmonic phonons by finite displacements in r²SCAN+U", "program": "The DFT code for the forces and phonopy 4.13 for the interpolation, with our own scripts for the force constants and sums", "known_error": "In our tests of r²SCAN on magnetic insulators, mostly with a U, the highest optical frequency at Γ, without any longitudinal shift, was typically 1% from the measured one and at worst 35% (17 crystals), and the entropy, which lacks the spins' part, up to 22% too low (4)."}, "notes": ["The force constants are from frozen waves at 8 distinct wavevectors, on a superlattice that is at least 11 Å across.", "The LO–TO splitting is from Born charges and ε∞ found by perturbation theory with PBEsol+U, on the crystal as relaxed in PBEsol+U, with a U of 3.32 eV on Co, so the longitudinal modes and the highest frequency are less sure than the rest.", "The optical frequencies at Γ are without the shift of the longitudinal modes.", "The sums over the modes are given whether or not the crystal survives to each temperature, and leave out anharmonicity, thermal expansion and the spins' part.", "An instability between the calculated wavevectors could be missed, as could a weak one to a uniform strain.", "The Debye temperature is that of a Debye spectrum with the same mean frequency, and can lie far from the usual one, which rests on the sound waves.", "The dispersion's lines are in the reciprocal axes of the conventional cell, and run from Γ up to the wave that doubles the primitive cell. A point with * is interpolated, which is least sure for the lowest branches, and can make a real mode imaginary. At ζ = 0 the longitudinal modes have their shift for that direction.", "Wavevectors q are in the reciprocal axes of the conventional cell.", "The remaining notes are on the crystal's structure and ground state.", "In our tests on oxides, the gap in r²SCAN with a U missed measured ones by 0.5 eV on average, and was about as often too wide as too narrow.", "r²SCAN+U can choose the wrong magnetic order, or give one to a crystal that really has none.", "With a U, an order of the d orbitals can distort a crystal far more than it really does."], "caution": "Some of these results are doubtful; see the notes after them.", "structure": {"cell": {"a": 5.66, "b": 5.664, "c": 9.822, "alpha": 73.47, "beta": 89.92, "gamma": 60.08}, "sites": [["Ba", "1a", 0, 0, 0], ["Ba", "1a", 0.1548, 0.6912, 0.4669], ["Ba", "1a", 0.5828, 0.8343, 0.7511], ["Ba", "1a", 0.7429, 0.517, 0.2251], ["Co", "1a", 0.2805, 0.4366, 0.847], ["Co", "1a", 0.3731, 0.2558, 0.1128], ["Co", "1a", 0.461, 0.0816, 0.377], ["Nb", "1a", 0.8696, 0.261, 0.6086], ["O", "1a", 0.0349, 0.4954, 0.9772], ["O", "1a", 0.0762, 0.8477, 0.734], ["O", "1a", 0.0808, 0.3484, 0.7368], ["O", "1a", 0.1596, 0.1786, 0.4912], ["O", "1a", 0.2703, 0.0256, 0.2412], ["O", "1a", 0.2714, 0.4618, 0.2393], ["O", "1a", 0.4698, 0.4933, 0.9791], ["O", "1a", 0.472, 0.0557, 0.9826], ["O", "1a", 0.5708, 0.3488, 0.7377], ["O", "1a", 0.6618, 0.1775, 0.4924], ["O", "1a", 0.6634, 0.673, 0.4939], ["O", "1a", 0.7105, 0.0233, 0.2427]], "relaxed_in": "r²SCAN+U (U = 2.3 eV on Co)", "starting_structure": "a guess, made by putting other elements into another crystal's structure, and relaxing or resizing it with learned potentials"}, "values": {"has_imaginary_modes": false, "highest_frequency_cm-1": 791, "optical_frequencies_at_gamma_cm-1": [92, 93, 93, 95, 96, 101, 106, 114, 120, 122, 150, 151, 153, 156, 171, 176, 182, 205, 237, 244, 246, 251, 265, 294, 302, 303, 311, 316, 326, 339, 344, 368, 404, 405, 410, 413, 418, 423, 429, 435, 448, 450, 457, 490, 494, 499, 513, 534, 552, 562, 575, 589, 599, 619, 640, 675, 789], "highest_longitudinal_frequency_at_gamma_cm-1": 790, "frequencies_at_zone_boundary_cm-1": {"q = (0, 0, 1/2)": [44, 46, 62, 62, 88, 91, 93, 109, 112, 113, 115, 115, 147, 151, 154, 156, 167, 167, 168, 177, 193, 208, 227, 252, 255, 280, 293, 302, 314, 320, 324, 331, 336, 339, 390, 405, 406, 409, 412, 417, 422, 430, 435, 447, 458, 469, 492, 498, 512, 540, 550, 553, 568, 587, 589, 599, 638, 661, 713, 791], "q = (0, 1/2, 1/2)": [74, 82, 86, 87, 89, 101, 104, 104, 106, 110, 124, 129, 147, 153, 168, 173, 183, 185, 207, 216, 225, 234, 254, 266, 269, 275, 284, 289, 298, 304, 320, 329, 360, 364, 371, 383, 412, 418, 425, 429, 433, 445, 447, 451, 461, 478, 493, 497, 503, 511, 524, 550, 568, 596, 600, 607, 623, 662, 685, 778], "q = (1/2, 1/2, 0)": [74, 83, 86, 87, 89, 100, 103, 104, 106, 108, 123, 127, 145, 155, 167, 175, 177, 187, 207, 216, 219, 250, 265, 266, 270, 273, 284, 291, 292, 323, 333, 345, 360, 363, 369, 379, 409, 420, 421, 424, 435, 440, 451, 454, 463, 473, 489, 501, 511, 520, 536, 543, 564, 590, 596, 608, 615, 662, 693, 777], "q = (1/2, 0, 0)": [75, 83, 86, 87, 89, 100, 102, 104, 106, 108, 124, 130, 146, 151, 166, 175, 180, 189, 207, 216, 220, 237, 250, 263, 266, 276, 283, 287, 306, 326, 334, 338, 360, 365, 369, 377, 410, 414, 419, 424, 430, 441, 451, 455, 466, 471, 488, 494, 501, 513, 527, 555, 566, 591, 596, 612, 618, 661, 692, 777], "q = (1/2, 0, 1/2)": [76, 81, 86, 88, 92, 96, 103, 104, 109, 111, 124, 129, 144, 151, 167, 170, 186, 199, 212, 214, 224, 235, 241, 246, 251, 276, 280, 313, 314, 329, 333, 339, 354, 362, 371, 378, 396, 415, 416, 426, 429, 441, 453, 457, 468, 469, 484, 494, 498, 510, 525, 555, 566, 594, 595, 614, 615, 661, 690, 776], "q = (1/2, 1/2, 1/2)": [76, 81, 86, 90, 92, 96, 103, 104, 109, 111, 121, 129, 142, 153, 168, 169, 190, 210, 213, 216, 224, 234, 237, 246, 252, 282, 295, 301, 314, 329, 337, 343, 353, 363, 368, 378, 400, 406, 422, 429, 434, 441, 453, 458, 465, 471, 484, 501, 507, 518, 531, 542, 565, 592, 597, 611, 614, 660, 693, 775], "q = (0, 1/2, 0)": [76, 81, 86, 89, 92, 96, 104, 105, 108, 112, 123, 131, 146, 153, 166, 170, 184, 202, 213, 214, 225, 232, 240, 247, 250, 268, 282, 292, 320, 326, 331, 337, 353, 356, 370, 372, 397, 411, 424, 431, 432, 445, 447, 463, 466, 475, 487, 493, 500, 511, 521, 550, 567, 597, 600, 612, 623, 660, 683, 777]}, "dispersion_cm-1": {"(ζ, 0, 0)": {"ζ = 0": [0, 0, 0, 92, 93, 93, 95, 96, 101, 106, 114, 120, 122, 151, 153, 156, 170, 172, 177, 183, 205, 237, 244, 246, 259, 280, 299, 302, 304, 314, 320, 327, 339, 367, 378, 404, 405, 411, 413, 418, 425, 429, 438, 448, 453, 457, 490, 497, 503, 530, 540, 561, 575, 585, 594, 618, 639, 661, 681, 789], "ζ = 1/4*": [49, 55, 84, 87, 95, 96, 98, 100, 110, 113, 115, 120, 123, 149, 166, 171, 175, 183, 194, 195, 205, 223, 250, 263, 268, 275, 290, 301, 305, 319, 329, 332, 342, 355, 381, 396, 409, 413, 417, 420, 429, 436, 447, 453, 456, 461, 488, 496, 502, 526, 537, 548, 568, 588, 595, 616, 630, 665, 683, 785], "ζ = 1/2": [75, 83, 86, 87, 89, 100, 102, 104, 106, 108, 124, 130, 146, 151, 166, 175, 180, 189, 207, 216, 220, 237, 250, 263, 266, 276, 283, 287, 306, 326, 334, 338, 360, 365, 369, 377, 410, 414, 419, 424, 430, 441, 451, 455, 466, 471, 488, 494, 501, 513, 527, 555, 566, 591, 596, 612, 618, 661, 692, 777]}, "(0, ζ, 0)": {"ζ = 0": [0, 0, 0, 92, 93, 93, 95, 96, 101, 106, 115, 120, 122, 150, 153, 156, 171, 171, 176, 184, 205, 237, 245, 246, 251, 265, 300, 302, 303, 315, 321, 328, 343, 358, 384, 404, 405, 410, 414, 419, 424, 430, 439, 448, 455, 461, 491, 494, 500, 530, 552, 555, 573, 585, 599, 616, 638, 659, 685, 789], "ζ = 1/4*": [52, 59, 83, 87, 88, 93, 97, 108, 110, 115, 118, 119, 124, 152, 159, 167, 177, 182, 193, 198, 208, 221, 245, 253, 260, 277, 284, 304, 313, 319, 324, 328, 341, 350, 380, 398, 401, 410, 419, 423, 430, 442, 444, 447, 461, 467, 490, 492, 502, 525, 542, 550, 557, 594, 600, 612, 632, 662, 686, 784], "ζ = 1/2": [76, 81, 86, 89, 92, 96, 104, 105, 108, 112, 123, 131, 146, 153, 166, 170, 184, 202, 213, 214, 225, 232, 240, 247, 250, 268, 282, 292, 320, 326, 331, 337, 353, 356, 370, 372, 397, 411, 424, 431, 432, 445, 447, 463, 466, 475, 487, 493, 500, 511, 521, 550, 567, 597, 600, 612, 623, 660, 683, 777]}, "(0, 0, ζ)": {"ζ = 0": [0, 0, 0, 92, 93, 95, 96, 98, 102, 107, 120, 122, 133, 150, 151, 153, 156, 171, 176, 182, 205, 237, 246, 248, 252, 265, 294, 302, 303, 312, 316, 326, 339, 344, 396, 404, 405, 411, 415, 421, 426, 429, 435, 448, 457, 457, 494, 499, 513, 534, 542, 552, 568, 586, 589, 599, 639, 654, 692, 790], "ζ = 1/4*": [25, 26, 56, 77, 78, 95, 101, 106, 106, 108, 118, 120, 141, 148, 150, 155, 160, 168, 172, 179, 217, 218, 227, 245, 255, 275, 294, 303, 312, 315, 323, 328, 337, 339, 393, 404, 406, 411, 412, 419, 423, 429, 435, 447, 457, 464, 493, 498, 512, 537, 547, 552, 568, 586, 589, 599, 638, 657, 702, 791], "ζ = 1/2": [44, 46, 62, 62, 88, 91, 93, 109, 112, 113, 115, 115, 147, 151, 154, 156, 167, 167, 168, 177, 193, 208, 227, 252, 255, 280, 293, 302, 314, 320, 324, 331, 336, 339, 390, 405, 406, 409, 412, 417, 422, 430, 435, 447, 458, 469, 492, 498, 512, 540, 550, 553, 568, 587, 589, 599, 638, 661, 713, 791]}}, "density_of_states": {"bin_width_cm-1": 40, "percent_of_modes": [0, 3, 15, 6, 8, 6, 6, 6, 7, 4, 9, 8, 6, 4, 5, 4, 2, 2, 0, 2]}, "mean_frequency_cm-1": 333, "mean_frequency_by_element_cm-1": {"Ba": 107, "Co": 335, "Nb": 252, "O": 414}, "debye_temperature_of_the_mean_frequency_K": 639, "widest_gap_cm-1": 58, "branch_groups": [{"branches": 57, "range_cm-1": [0, 640], "kinetic_energy_percent": {"O": 58, "Ba": 21, "Co": 15}}, {"branches": 2, "range_cm-1": [654, 713], "kinetic_energy_percent": {"O": 88}}, {"branches": 1, "range_cm-1": [771, 791], "kinetic_energy_percent": {"O": 97}}], "zero_point_energy_meV_per_atom": 61.9, "vibrational_free_energy_meV_per_atom": {"50 K": 62, "100 K": 60, "200 K": 50, "298 K": 32, "600 K": -60, "1000 K": -237}, "vibrational_entropy_J_per_K_mol_atoms": {"50 K": 1.5, "100 K": 5.5, "200 K": 13.9, "298 K": 21.0, "600 K": 36.2, "1000 K": 48.4}, "isochoric_heat_capacity_J_per_K_mol_atoms": {"50 K": 3.5, "100 K": 8.5, "200 K": 15.8, "298 K": 19.6, "600 K": 23.3, "1000 K": 24.3}, "isochoric_specific_heat_at_298_K_J_per_g_K": 0.388, "mean_on_site_force_constant_N_per_m": {"Ba": 106, "Co": 472, "Nb": 430, "O": 185}, "rms_displacement_along_one_axis_at_298_K_Å": {"Ba": 0.078, "Co": 0.056, "Nb": 0.056, "O": 0.079}, "rms_displacement_along_one_axis_at_0_K_Å": {"Ba": 0.035, "Co": 0.034, "Nb": 0.031, "O": 0.056}, "rms_displacement_by_axis_at_298_K_Å": {"Ba": {"a": 0.074, "b": 0.074, "c": 0.084}, "Co": {"a": 0.058, "b": 0.058, "c": 0.054}, "Nb": {"a": 0.057, "b": 0.056, "c": 0.056}, "O": {"a": 0.078, "b": 0.079, "c": 0.079}}}, "ground_state": {"method": "r²SCAN+U", "program": "dft", "energy_above_hull_meV_per_atom": 0, "magnetic_order": "antiferromagnetic"}, "notes_on_the_results": {"notes": ["The zone's boundary is listed only where a wave doubles the cell. The softest mode there has 50% of its kinetic energy on Ba, 20% on O, 16% on Nb and 14% on Co, and moves the atoms mostly along a.", "The forces are those of its calculated antiferromagnetic order at 0 K.", "Its d or f orbitals are ordered, and how its modes split depends on which of their states the search found.", "The remaining notes are on the crystal's structure and ground state.", "The crystal's structure is within 0.1 Å of space group R3m.", "The crystal's relaxation began in space group R-3m with 20 atoms in the primitive cell, and didn't keep that symmetry."]}, "run_times": {"this_property": ["r²SCAN+U single point, 541 runs (spin-polarised): from 1.8 min (40 atoms, 72 k-points) to 13 min (80 atoms, 36 k-points) on 16 vCPUs (AMD EPYC), summing to 58 h.", "PBEsol+U single point, 3 runs (40 atoms, spin-polarised): from 21 s (16 k-points) to 97 s (96 k-points) on 16 vCPUs (AMD EPYC), summing to 2.6 min.", "PBEsol+U search for the lowest filling of the orbitals (40 atoms, 6 k-points, spin-polarised, light settings): 7.5 min on 4 vCPUs (AMD EPYC).", "PBEsol+U relaxation, 2 runs (40 atoms, spin-polarised): 81 s (84 k-points, 2 steps) and 2.7 min (45 k-points, 12 steps) on 16 vCPUs (AMD EPYC).", "PBEsol+U single point with band energies, 2 runs (40 atoms, 84 k-points, spin-polarised): 98 s (bands at 53 k-points) and 3.2 min (bands at 170 k-points) on 16 vCPUs (AMD EPYC).", "PBEsol+U DFPT permittivity and Born charges with their ground state (40 atoms, 84 k-points, 128-point k-mesh for the field's response in a reduced basis, spin-polarised): 22 min on 32 vCPUs (Intel Xeon).", "phonopy, phonon spectrum and thermal properties from given force constants (20 atoms): 35 s on 4 vCPUs (Intel Xeon).", "phonopy, phonon density of states from given force constants (20 atoms): 12 s on 4 vCPUs (Intel Xeon).", "phonopy, phonon dispersion from given force constants (20 atoms): 2 s on 4 vCPUs (Intel Xeon).", "Together these used 942 vCPU-hours."]}}